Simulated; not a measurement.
{"material": "amorphous SiO₂/largely crystalline HfO₂ with an oxide layer of 75% Ga and 25% Ba", "family": "dipole layers between amorphous silica and largely crystalline hafnia", "design": {"dopant": "Ga", "codopant": "Ba", "share": 25}, "added_cations_1e14_per_cm2": {"Ba": 1.81, "Ga": 5.44}, "method": "Learned potentials made this structure. NEP89 quenched the two films, and PET-MAD relaxed them, and then, with every mass set to 25 u, melted the middle of the stack at 5000 K, held it at 3200 K for 4.5 ps, cooled it to 1400 K in 9 ps and then to 100 K, and relaxed it. r²SCAN at 500 eV (PAW, Γ point, dipole correction) then relaxed it for up to 12 steps, towards 0.12 eV/Å. Atoms tagged 0 stayed where the potentials put them, and those tagged 2 moved as one body. The undoped stacks' and crystalline oxides' values were calculated beforehand in the DFT code, with the same PAW files. A threshold shift is the vacuum step of a blank, which is the same stack with a layer of HfO₂, less this stack's.", "check_against_measurements": "This method missed its check: for six elements, differences between mean shifts were 0.32 V off, where 0.25 was allowed and predicting no change gives 0.44. That supports a large change's direction, and not its size. The other quantities are unchecked. No measured shift was compared for Ba. No measured shift was compared for Ga.", "limits": "There is no silicon channel, gate metal or fixed charge, and the layer was put at the interface by hand. The potentials have no explicit long-range electrostatics. PET-MAD's energies favour large dipoles more than r²SCAN's do, so it probably exaggerates differences between layers. The slab's free faces can set its gap. The melt's height is fixed by an assumed volume for each oxide, which the added thickness mostly repeats.", "note": "This is one small glass. Its step scatters from glass to glass by 0.6 to 1.2 V, depending on the layer, so only the mean of many is a prediction. A state's shares are as the DFT code divides it among the atoms, and another division would give other shares.", "zero_of_the_shifts": "The blank only adds HfO₂ to HfO₂, which should shift nothing, yet its vacuum step lies 0.26 ± 0.05 V from that of the stack with no layer, for an unknown cause. So the zero of these shifts is unsure by about that much, and those from the blank were mostly more negative than the measured ones.", "threshold_shift_of_all_cells_V": {"mean": -0.39, "standard_error": 0.079, "cells": 128, "mean_from_the_stack_with_no_layer": -0.126}, "r2SCAN": {"vacuum_step_hafnia_less_silica_eV": -1.209, "slab_gap_eV": 4.231, "highest_filled_state_shares": {"O": 0.94, "Si": 0.0, "Hf": 0.05, "Ga": 0.01, "Ba": 0.01}, "lowest_empty_state_shares": {"O": 0.39, "Si": 0.0, "Hf": 0.6, "Ga": 0.0, "Ba": 0.0}, "threshold_shift_V": 0.064, "largest_force_left_eV_per_angstrom": 0.098, "dopants": {"Ba": {"effective_coordination_number": 6.44, "oxygen_bond_angstrom": 2.735, "share_of_its_oxygens_on_Si": 0.67, "share_of_its_oxygens_on_Hf": 0.33}, "Ga": {"effective_coordination_number": 3.85, "oxygen_bond_angstrom": 1.851, "share_of_its_oxygens_on_Si": 0.28, "share_of_its_oxygens_on_Hf": 0.61}}, "Si_O_Si_bridges": 43, "oxygens_on_one_Si": 10, "O_O_bonds": 0}, "structure_from_the_learned_potentials": {"cell_angstrom": [10.5, 10.5, 29.0], "elements": "O O O O O O O O O Si O O Si Si O Si Si Si O O O O O O O Si O O O O O Si O O O O O O O O O O Si Si Si O Si O O O Si O O O Si Si O O Si Si Si O Si O Si Si O O Si O Si Si O Hf O O Hf Hf Hf O O Hf Hf O O O O Hf O O O O Hf Hf Hf Hf Hf O O O O Hf Hf O O O Hf O Hf O O O Hf Hf O O Hf O O Hf O Hf O O O Hf Hf O O O O O O Hf O O O O O O O O O O O Ga O O Ga O Ba O Ga Ga O O O O O Ga O Ba Ga", "tags": "0110111011010100010100100010011100100001110011011111110100010000010011112111221212211112112211111122211222221222112122222212122111112212221211111111111111111111111", "positions_angstrom": [[2.528, 2.356, 7.877], [3.011, 8.519, 11.115], [9.48, 2.416, 11.648], [9.384, 2.866, 5.604], [4.323, 6.006, 15.444], [0.266, 6.218, 12.064], [1.111, 1.229, 12.724], [5.701, 1.542, 8.262], [5.256, 1.956, 10.959], [2.482, 8.688, 9.543], [9.777, 0.232, 5.874], [9.736, 8.017, 10.485], [1.121, 2.605, 8.651], [0.634, 2.288, 11.644], [4.651, 5.591, 5.334], [5.046, 5.304, 8.489], [5.757, 1.38, 6.65], [10.03, 9.452, 9.783], [10.267, 6.33, 7.69], [7.295, 0.723, 11.992], [6.161, 8.542, 7.992], [0.676, 4.146, 8.495], [5.834, 1.923, 13.71], [8.3, 8.687, 6.322], [2.06, 7.514, 8.475], [2.782, 2.344, 6.258], [4.746, 10.308, 12.412], [6.246, 7.569, 5.549], [6.214, 5.723, 7.457], [9.367, 0.082, 10.694], [1.158, 9.6, 9.78], [9.437, 6.555, 11.181], [2.756, 3.814, 5.571], [6.211, 10.37, 6.175], [7.614, 2.176, 9.853], [10.495, 1.789, 7.81], [9.468, 9.701, 8.329], [2.093, 6.323, 6.165], [4.251, 1.66, 6.036], [3.846, 9.195, 8.83], [1.147, 1.976, 10.116], [6.842, 7.039, 14.662], [6.706, 8.83, 6.495], [8.045, 3.649, 6.191], [4.531, 8.786, 11.849], [6.449, 1.353, 16.315], [3.29, 5.213, 6.153], [8.701, 8.912, 13.864], [1.2, 3.788, 11.813], [4.764, 6.665, 9.321], [5.737, 1.119, 12.306], [5.585, 4.008, 9.33], [5.647, 8.658, 10.654], [8.27, 6.786, 12.312], [1.117, 7.121, 7.204], [8.417, 1.373, 11.031], [1.428, 1.684, 5.61], [7.371, 4.934, 5.362], [9.78, 4.975, 8.456], [0.994, 4.971, 12.878], [6.162, 5.963, 5.852], [6.855, 2.518, 6.214], [9.676, 9.382, 6.758], [8.59, 4.231, 7.631], [10.389, 1.69, 6.178], [5.151, 8.252, 9.175], [3.717, 4.89, 7.683], [0.492, 8.458, 6.512], [8.771, 9.873, 15.233], [9.245, 5.474, 9.955], [6.01, 2.442, 9.592], [8.224, 7.324, 13.9], [3.575, 9.172, 23.665], [3.972, 4.733, 17.007], [0.017, 0.279, 19.997], [5.693, 6.112, 17.651], [1.826, 2.772, 23.235], [1.827, 8.021, 23.233], [9.46, 4.88, 15.627], [7.078, 6.731, 23.602], [3.421, 0.293, 20.018], [3.576, 5.357, 22.135], [5.327, 8.02, 23.234], [2.323, 8.129, 14.509], [7.542, 9.354, 16.143], [3.729, 5.581, 20.037], [5.753, 8.737, 18.889], [0.08, 0.107, 22.134], [0.147, 5.551, 19.88], [2.436, 5.425, 13.35], [0.074, 3.922, 23.659], [5.325, 9.487, 21.846], [1.77, 1.721, 19.58], [5.192, 2.082, 19.558], [5.234, 6.915, 19.582], [0.089, 9.81, 18.034], [7.143, 4.474, 18.404], [3.447, 8.01, 19.676], [0.077, 6.733, 23.601], [3.578, 1.482, 23.608], [1.827, 4.236, 21.843], [7.028, 10.141, 17.899], [3.843, 9.542, 18.47], [8.829, 9.491, 21.842], [1.829, 1.509, 21.653], [8.83, 6.762, 21.647], [8.826, 2.77, 23.228], [0.077, 9.174, 23.659], [8.774, 1.78, 19.556], [7.074, 3.92, 23.654], [5.323, 1.508, 21.647], [7.078, 1.481, 23.598], [9.063, 7.058, 19.401], [1.962, 6.638, 19.43], [5.326, 6.759, 21.65], [8.861, 0.606, 17.93], [5.325, 2.77, 23.228], [8.826, 4.239, 21.84], [8.832, 1.511, 21.646], [0.076, 5.356, 22.133], [1.829, 6.758, 21.65], [7.077, 0.104, 22.132], [8.443, 8.707, 18.65], [3.577, 3.923, 23.661], [0.136, 2.892, 19.714], [7.076, 5.356, 22.133], [3.577, 0.105, 22.139], [7.052, 0.537, 19.879], [5.406, 3.578, 18.001], [7.107, 5.904, 19.924], [0.416, 4.156, 16.802], [3.621, 3.056, 16.083], [1.829, 9.485, 21.841], [8.828, 8.023, 23.23], [4.999, 0.705, 18.043], [3.576, 6.731, 23.605], [0.077, 1.481, 23.605], [5.324, 4.237, 21.839], [3.374, 2.865, 19.453], [7.077, 9.172, 23.658], [8.821, 5.789, 17.819], [7.898, 3.76, 15.338], [2.149, 9.065, 17.459], [4.662, 8.673, 16.545], [9.398, 6.634, 14.763], [7.332, 2.069, 14.876], [4.641, 7.676, 12.976], [0.112, 4.325, 14.086], [4.641, 1.504, 16.096], [8.765, 0.913, 14.71], [0.758, 9.232, 12.873], [1.304, 0.955, 17.832], [3.009, 9.173, 15.772], [5.66, 7.224, 15.999], [2.432, 5.707, 17.776], [8.698, 3.277, 18.122], [0.389, 7.975, 19.081], [6.997, 3.099, 19.911], [10.211, 9.667, 16.001], [10.306, 4.251, 18.493], [3.32, 0.428, 15.454], [1.164, 1.99, 15.329], [3.429, 6.75, 13.973]]}, "structure_after_r2SCAN": {"cell_angstrom": [10.5, 10.5, 29.0], "elements": "O O O O O O O O O Si O O Si Si O Si Si Si O O O O O O O Si O O O O O Si O O O O O O O O O O Si Si Si O Si O O O Si O O O Si Si O O Si Si Si O Si O Si Si O O Si O Si Si O Hf O O Hf Hf Hf O O Hf Hf O O O O Hf O O O O Hf Hf Hf Hf Hf O O O O Hf Hf O O O Hf O Hf O O O Hf Hf O O Hf O O Hf O Hf O O O Hf Hf O O O O O O Hf O O O O O O O O O O O Ga O O Ga O Ba O Ga Ga O O O O O Ga O Ba Ga", "tags": "0110111011010100010100100010011100100001110011011111110100010000010011112111221212211112112211111122211222221222112122222212122111112212221211111111111111111111111", "positions_angstrom": [[2.528, 2.356, 7.877], [3.054, 8.534, 11.092], [9.508, 2.467, 11.617], [9.384, 2.866, 5.604], [4.408, 6.08, 15.366], [0.381, 6.306, 11.881], [1.187, 1.316, 12.674], [5.701, 1.542, 8.262], [5.232, 1.965, 10.923], [2.488, 8.695, 9.53], [9.777, 0.232, 5.874], [9.734, 8.052, 10.404], [1.121, 2.605, 8.651], [0.662, 2.341, 11.589], [4.651, 5.591, 5.334], [5.046, 5.304, 8.489], [5.757, 1.38, 6.65], [10.039, 9.499, 9.777], [10.267, 6.33, 7.69], [7.29, 0.839, 12.03], [6.161, 8.542, 7.992], [0.676, 4.146, 8.495], [5.744, 2.002, 13.679], [8.3, 8.687, 6.322], [2.06, 7.514, 8.475], [2.782, 2.344, 6.258], [4.756, 10.332, 12.404], [6.246, 7.569, 5.549], [6.214, 5.723, 7.457], [9.354, 0.119, 10.687], [1.174, 9.618, 9.784], [9.487, 6.598, 11.098], [2.756, 3.814, 5.571], [6.211, 10.37, 6.175], [7.609, 2.201, 9.854], [10.495, 1.789, 7.81], [9.468, 9.701, 8.329], [2.093, 6.323, 6.165], [4.251, 1.66, 6.036], [3.841, 9.2, 8.798], [1.142, 1.927, 10.085], [7.031, 7.185, 14.571], [6.706, 8.83, 6.495], [8.045, 3.649, 6.191], [4.573, 8.808, 11.825], [6.659, 1.589, 16.027], [3.29, 5.213, 6.153], [8.827, 9.079, 13.641], [1.251, 3.844, 11.628], [4.768, 6.671, 9.324], [5.704, 1.161, 12.271], [5.586, 4.015, 9.326], [5.667, 8.713, 10.615], [8.344, 6.838, 12.23], [1.117, 7.121, 7.204], [8.428, 1.422, 11.034], [1.428, 1.684, 5.61], [7.371, 4.934, 5.362], [9.78, 4.975, 8.456], [1.099, 5.052, 12.678], [6.162, 5.963, 5.852], [6.855, 2.518, 6.214], [9.676, 9.382, 6.758], [8.59, 4.231, 7.631], [10.389, 1.69, 6.178], [5.143, 8.257, 9.16], [3.717, 4.89, 7.683], [0.492, 8.458, 6.512], [8.956, 10.104, 14.961], [9.231, 5.478, 9.931], [6.01, 2.455, 9.575], [8.373, 7.486, 13.765], [3.841, 9.718, 23.315], [4.041, 4.797, 17.016], [0.249, 0.808, 19.661], [5.874, 6.404, 17.462], [2.092, 3.317, 22.885], [2.093, 8.566, 22.882], [9.625, 5.112, 15.445], [7.344, 7.277, 23.251], [3.737, 0.863, 19.684], [3.841, 5.902, 21.784], [5.592, 8.565, 22.883], [2.403, 8.159, 14.386], [7.737, 9.648, 15.892], [3.975, 6.104, 19.674], [5.992, 9.211, 18.53], [0.346, 0.652, 21.784], [0.383, 6.072, 19.539], [2.563, 5.479, 13.11], [0.34, 4.467, 23.308], [5.591, 10.032, 21.495], [2.069, 2.149, 19.21], [5.49, 2.482, 19.182], [5.48, 7.403, 19.256], [0.247, 10.175, 17.807], [7.403, 4.926, 18.122], [3.758, 8.567, 19.436], [0.343, 7.278, 23.251], [3.844, 2.027, 23.257], [2.093, 4.781, 21.493], [7.27, 10.593, 17.582], [4.072, 10.005, 18.102], [9.095, 10.036, 21.491], [2.094, 2.055, 21.303], [9.096, 7.307, 21.297], [9.092, 3.315, 22.878], [0.343, 9.719, 23.309], [9.074, 2.291, 19.196], [7.34, 4.466, 23.304], [5.589, 2.053, 21.297], [7.344, 2.026, 23.248], [9.253, 7.494, 19.089], [2.206, 7.308, 19.016], [5.592, 7.304, 21.299], [9.134, 1.095, 17.581], [5.591, 3.316, 22.878], [9.092, 4.784, 21.49], [9.098, 2.056, 21.295], [0.342, 5.901, 21.783], [2.095, 7.303, 21.299], [7.343, 0.65, 21.782], [8.725, 9.198, 18.346], [3.842, 4.468, 23.31], [0.469, 3.359, 19.34], [7.341, 5.901, 21.782], [3.842, 0.65, 21.788], [7.315, 1.052, 19.535], [5.786, 3.86, 17.629], [7.375, 6.401, 19.617], [0.707, 4.44, 16.474], [3.819, 3.264, 15.819], [2.095, 10.03, 21.491], [9.094, 8.568, 22.879], [5.298, 1.08, 17.774], [3.842, 7.276, 23.254], [0.343, 2.026, 23.254], [5.59, 4.782, 21.488], [3.594, 3.384, 18.762], [7.343, 9.717, 23.308], [9.037, 6.27, 17.465], [8.067, 4.01, 15.026], [2.3, 9.109, 17.341], [4.771, 8.811, 16.33], [9.631, 6.862, 14.56], [7.583, 2.308, 14.65], [4.731, 7.701, 12.939], [0.194, 4.456, 13.876], [4.874, 1.761, 15.506], [8.948, 1.127, 14.382], [0.884, 9.289, 12.79], [1.7, 1.141, 17.566], [3.109, 9.238, 15.603], [5.736, 7.343, 15.793], [2.488, 6.007, 17.593], [9.024, 3.812, 17.791], [0.524, 8.511, 19.001], [7.294, 3.572, 19.606], [10.412, 9.944, 15.723], [10.734, 4.771, 18.181], [3.506, 0.522, 15.422], [1.361, 2.198, 15.132], [3.502, 6.744, 13.906]]}, "run_times": ["melt and quench of 2 cells with the learned potential PET-MAD, 64 runs (163 atoms): 2,168 to 7,586 s each on 4 vCPUs (AMD EPYC, Intel Xeon).", "r²SCAN relaxation, 128 runs (163 atoms): 116 to 710 s each on 16 vCPUs (AMD EPYC, Intel Xeon).", "HSE06 single point, 4 runs (163 atoms): 454 to 679 s each on 16 vCPUs (AMD EPYC)."]}